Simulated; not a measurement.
{"formula": "Sr2TaN3", "space_group": "Cmc2_1", "property": "point defect", "of": {"defect": "W on Ta's site"}, "method": {"name": "HSE06 supercell at one k-point, with the atoms held where r²SCAN left them after a search in PBEsol, and corrected for its size", "program": "VASP 6.6.1, with our DFT code for the band gap and the permittivities, and pydefect 0.10.1 for the correction"}, "notes": ["Charges from +1 to −1 were calculated, in a supercell of 72 atoms whose images lie 11.2 Å apart. There, at one mean-value k-point, away from Γ, VASP relaxed twelve defect structures with PBEsol, and then, with r²SCAN, the best at each charge that the defect held. A relaxation stops, often at its first step in the second functional, once it is predicted to gain under 4 meV more in the first or 8 meV in the second, and that gain is counted. One that runs out of steps may have up to 50 meV left. The size correction (after Kumagai and Oba) uses a static permittivity of 9.3 to 12.9 by axis.", "Where W has a partly filled d or f shell, its levels are less sure, since its structures and spins come from semilocal functionals, and a hybrid too can misplace such a shell.", "Only the nearest neighbours are listed, so longer bonds may be left out.", "The remaining notes are on the crystal's structure and ground state.", "The gap in r²SCAN is typically 20 to 30% too narrow, by our tests."], "caution": "Some of these results are doubtful; see the notes after them.", "values": {"host_band_gap_eV": 3.29, "stable_charges": null, "transition_levels": [{"charges": "+1/0", "above_valence_band_eV": null, "below_conduction_band_eV": null}, {"charges": "0/-1", "above_valence_band_eV": null, "below_conduction_band_eV": null}]}, "structure": {"cell": {"a": 11.783, "b": 6.869, "c": 5.579}, "sites": [["Sr", "8b", 0.1612, 0.1703, 0], ["Ta", "4a", 0, 0.345, 0.4732], ["N", "4a", 0, 0.3933, 0.1271], ["N", "8b", 0.1366, 0.198, 0.5318]], "relaxed_in": "r²SCAN", "starting_structure": "a guess, made by putting other elements into another crystal's structure, and relaxing or resizing it with learned potentials"}, "ground_state": {"method": "r²SCAN", "program": "our DFT code", "energy_above_hull_meV_per_atom": 0, "magnetic_order": "none"}, "notes_on_the_results": {"notes": ["VASP then ran HSE06 on four of the defect's structures and on the perfect cell, with the atoms held. Those are the states that were stable in r²SCAN or might become so, with any other spin that lay lowest in PBEsol but that neither of the two could hold, and the hybrid hasn't tested any other charge. The valence-band top is the perfect cell's highest level, moved by r²SCAN's step from its k-point to the true top, and the gap of 3.3 eV is HSE06's by our DFT code. These values leave out spin–orbit coupling, which hardly changes the ground state's gap.", "As the Fermi level rises through the gap, the defect's charge seems to go from +1 to 0, then −1. (+1/0) isn't settled: at a charge of 0, the study in r²SCAN, with self-interaction taken out, traps its electron, and the hybrid binds it less than that study does, and by under 0.6 eV if at all, on a structure from that study. Whatever that state's energy, the charges +1 and −1 cross 3.15 eV above the valence-band top and 0.14 eV below the conduction-band bottom, so the donor level is at least that deep. (0/−1) isn't settled: at a charge of 0, the study in r²SCAN, with self-interaction taken out, traps its electron, and the hybrid binds it less than that study does, and by under 0.6 eV if at all, on a structure from that study. The charge of −1 may not be stable at all, since the state at a charge of 0 may lie lower.", "Counting from the valence-band top, the study from r²SCAN's energies, in the same gap, has (+1/0) at 2.65 eV. That study's energy at a charge of 0 isn't plain r²SCAN's, whose self-interaction tends to spread a carrier. The trapped electron's energy is taken from its orbital, as calculated in the same structure without that carrier.", "At a charge of +1, it has 4 N at 1.86 to 1.92 Å, where Ta had 4 N at 1.93 to 1.99 Å. At a charge of −1, it has 4 N at 1.89 to 1.97 Å, where Ta had 4 N at 1.93 to 1.99 Å.", "With self-interaction taken out, the study in r²SCAN traps an electron 0.63 eV from the conduction-band bottom, at a charge of 0. Methods can differ by half an eV or more on such a carrier, even on one structure.", "These further numbers aren't settled. A state at a charge of 0 isn't counted, since a carrier is bound less than in r²SCAN with its self-interaction taken out. If it is counted, then by HSE06's own states, at +1, 0 and −1, (+1/0) lies 0.25 eV below the conduction-band bottom, and (0/−1) lies 0.03 eV below the conduction-band bottom.", "No starting structure put a second electron into the first one's distortion, so a state with two may lie lower than any here, which would deepen its level or add one.", "HSE06 often makes so wide a gap too narrow, by a few tenths of an eV or, in the widest, by over 2 eV, so levels may lie further from one edge or both than is given, and one just inside the true gap may be missed."], "on_the_method": {"known_error": "Twenty donors' levels were 0.13 eV from measured ones on average, but the eight deeper than 0.1 eV were 0.3 off and the worst 1.2."}}, "run_times": {"this_property": ["Our DFT code, r²SCAN single point (12 atoms, 48 k-points): 14 s on 4 vCPUs (Intel Xeon).", "Our DFT code, HSE06 single point (12 atoms, 48 k-points): 53 s on 16 vCPUs (Intel Xeon).", "Our DFT code, r²SCAN single point with band energies (12 atoms, 90 k-points, bands at 4 k-points): 20 s on 4 vCPUs (Intel Xeon).", "Our DFT code, r²SCAN DFPT Γ-point phonons, permittivity and Born charges with their ground state (12 atoms, 72 k-points, further k-points of its own for the field's response): 28 s on 16 vCPUs (AMD EPYC).", "pydefect, finite-size charge corrections, 22 runs: 2 to 5 s each on 4 vCPUs, summing to 57 s.", "Its runs, timed or not, include those on the perfect crystal, and the semilocal search for the defect's structures."]}}